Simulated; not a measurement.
{"formula": "Ba2TiAs2", "space_group": "Ibam", "property": "band gap", "method": {"name": "HSE06, without phonons or spin–orbit coupling", "program": "dft", "known_error": "In our tests HSE06 closed several narrow gaps, of up to 0.3 eV, and an optical one of 0.75 eV. A zero can also be false where the real crystal has a lower symmetry."}, "notes": ["The run keeps the crystal's symmetry, so it could miss a gap that needs orbitals or charges to order.", "The remaining notes are on the crystal's structure and ground state.", "r²SCAN+rVV10 can give a metal moments that are too large, or that the real one lacks, and can choose the wrong order."], "values": {"band_gap_eV": 0.0, "sizes_of_the_largest_moments_within_atomic_spheres_μB": {"Ti": 0.38}}, "structure": {"cell": {"a": 7.061, "b": 13.414, "c": 6.418}, "sites": [["Ba", "8j", 0.1766, 0.3535, 0], ["Ti", "4a", 0, 0, 0.25], ["As", "8j", 0.2015, 0.1045, 0]], "relaxed_in": "r²SCAN+rVV10", "starting_structure": "a calculated one from the Alexandria database"}, "ground_state": {"method": "r²SCAN+rVV10", "program": "dft", "energy_above_hull_meV_per_atom": 92, "band_gap_eV": 0.0, "magnetic_order": "antiferromagnetic"}, "run_times": {"this_property": ["HSE06 single point with band energies (20 atoms, 30 k-points, bands at 12 k-points, spin-polarised): 2.4 min on 32 vCPUs (Intel Xeon).", "HSE06 single point (20 atoms, 30 k-points, spin-polarised): 96 s on 32 vCPUs (Intel Xeon).", "Together these used 2.1 vCPU-hours."]}}